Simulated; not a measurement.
{"material": "amorphous SiO₂/largely crystalline HfO₂ with an oxide layer of 75% Dy and 25% Gd", "family": "dipole layers between amorphous silica and largely crystalline hafnia", "design": {"dopant": "Gd", "codopant": "Dy", "share": 75}, "added_cations_1e14_per_cm2": {"Dy": 5.44, "Gd": 1.81}, "method": "Learned potentials made this structure. NEP89 quenched the two films, and PET-MAD relaxed them, and then, with every mass set to 25 u, melted the middle of the stack at 5000 K, held it at 3200 K for 4.5 ps, cooled it to 1400 K in 9 ps and then to 100 K, and relaxed it. r²SCAN in VASP at 420 eV (PAW, Γ point, dipole correction) then relaxed it for up to 12 steps, towards 0.12 eV/Å. Atoms tagged 0 stayed where the potentials put them, and those tagged 2 moved as one body. A threshold shift is the vacuum step of a blank, which is the same stack with a layer of HfO₂, less this stack's. The learned potential is poor for open 4f shells, so it melted Y in place of Dy, and only the DFT relaxation tells the two apart. There Dy is trivalent, with its 4f electrons held in the core, so their levels are left out of the gap. The learned potential is poor for open 4f shells, so it melted Y in place of Gd, and only the DFT relaxation tells the two apart. There Gd is trivalent, with its 4f electrons held in the core, so their levels are left out of the gap. Our DFT code has no PAW file of Eu, Gd or Yb with 4f in the core, so VASP calculated these cells. The undoped ones are our DFT code's.", "check_against_measurements": "This method missed its check: for six elements, differences between mean shifts were 0.32 V off, where 0.25 was allowed and predicting no change gives 0.44. That supports a large change's direction, and not its size. The other quantities are unchecked. Measured with Dy alone, in other stacks: about −0.25 V from a 1 nm cap, of which an unknown share reached the interface (Van Elshocht et al., Journal of Vacuum Science and Technology B 27, 209, 2009). Measured with Gd alone, in other stacks: about −0.35 V from a cap of unknown dose, though +0.11 V without the gate's silicon overlayer (Caraveo-Frescas et al., Applied Physics Letters, 2012).", "limits": "There is no silicon channel, gate metal or fixed charge, and the layer was put at the interface by hand. The potentials have no explicit long-range electrostatics. PET-MAD's energies favour large dipoles more than r²SCAN's do, so it probably exaggerates differences between layers. The slab's free faces can set its gap. The melt's height is fixed by an assumed volume for each oxide, which the added thickness mostly repeats.", "note": "This is one small glass. Its step scatters from glass to glass by 0.6 to 1.2 V, depending on the layer, so only the mean of many is a prediction. A state's shares are of its weight inside VASP's PAW spheres, and another division would give other shares.", "caution": "Some of these results are doubtful; see the notes after them.", "zero_of_the_shifts": "The blank only adds HfO₂ to HfO₂, which should shift nothing, yet its vacuum step lies 0.26 ± 0.05 V from that of the stack with no layer, for an unknown cause. So the zero of these shifts is unsure by about that much, and those from the blank were mostly more negative than the measured ones.", "threshold_shift_of_all_cells_V": {"mean": -0.451, "standard_error": 0.075, "cells": 128, "mean_from_the_stack_with_no_layer": -0.186}, "r2SCAN": {"vacuum_step_hafnia_less_silica_eV": -0.336, "slab_gap_eV": 3.572, "highest_filled_state_shares": {"Si": 0.0, "O": 0.92, "Hf": 0.08, "Dy": 0.0, "Gd": 0.0}, "lowest_empty_state_shares": {"Si": 0.0, "O": 0.17, "Hf": 0.82, "Dy": 0.01, "Gd": 0.0}, "threshold_shift_V": -0.824, "largest_force_left_eV_per_angstrom": 0.098, "dopants": {"Dy": {"effective_coordination_number": 5.45, "oxygen_bond_angstrom": 2.286, "share_of_its_oxygens_on_Si": 0.36, "share_of_its_oxygens_on_Hf": 0.68}, "Gd": {"effective_coordination_number": 4.56, "oxygen_bond_angstrom": 2.23, "share_of_its_oxygens_on_Si": 0.75, "share_of_its_oxygens_on_Hf": 0.38}}, "Si_O_Si_bridges": 42, "oxygens_on_one_Si": 12, "O_O_bonds": 0}, "structure_from_the_learned_potentials": {"cell_angstrom": [10.5, 10.5, 30.0], "elements": "Si Si O O Si O Si O Si Si O O O O O O Si O O Si O O Si O O O O O Si O O O O Si O O Si Si O O Si O Si Si O O Si Si O O O O O O Si O O O O O O O Si O O Si O Si Si O O Si O O O O O O Hf O Hf O O O Hf O O O O O O O Hf O O Hf O O O Hf O Hf Hf Hf Hf O Hf O Hf Hf O Hf O O O O O Hf O O Hf Hf O O Hf Hf O O O O O O O O O Hf Hf O O O Hf O Hf Hf Dy Dy Gd O Dy O Dy O O Dy O Dy O O O O O O O Gd", "tags": "01010000111000011101111001001111111001100001110001010110001110011110111022211112211121111122122211112122122121122121211221212111121112221121111211111111111111111111", "positions_angstrom": [[4.026, 0.804, 6.42], [7.12, 4.767, 14.794], [7.85, 9.579, 5.574], [7.655, 6.734, 10.194], [6.425, 9.243, 6.332], [7.815, 1.216, 8.788], [9.622, 6.257, 6.25], [5.628, 2.714, 9.068], [4.396, 8.359, 11.59], [2.572, 2.747, 11.071], [2.257, 5.939, 12.231], [0.784, 2.546, 5.73], [5.471, 4.987, 5.781], [0.204, 5.222, 5.549], [9.85, 6.064, 7.868], [5.813, 8.71, 10.892], [7.15, 2.511, 9.601], [1.768, 9.833, 9.652], [6.724, 6.075, 7.842], [7.032, 5.511, 9.318], [10.27, 4.45, 9.98], [3.489, 3.909, 10.438], [10.325, 4.109, 11.564], [9.876, 7.841, 5.903], [8.093, 5.905, 5.74], [4.288, 1.421, 14.742], [2.8, 4.302, 5.669], [1.184, 4.244, 7.742], [7.341, 8.184, 10.89], [7.078, 2.252, 11.221], [1.596, 6.183, 9.469], [2.234, 1.815, 9.799], [9.313, 2.935, 12.163], [4.678, 4.023, 9.361], [5.605, 5.176, 10.008], [3.598, 0.368, 7.954], [8.024, 10.09, 8.698], [2.245, 6.729, 10.836], [4.58, 7.744, 13.053], [4.524, 2.376, 6.264], [1.084, 0.961, 6.033], [5.212, 10.276, 5.948], [9.383, 9.387, 6.144], [7.489, 7.758, 14.024], [10.03, 5.375, 12.465], [3.365, 2.062, 12.299], [1.238, 4.073, 6.13], [2.177, 0.593, 8.743], [4.113, 4.438, 7.921], [3.34, 9.618, 11.731], [6.049, 7.687, 5.934], [3.688, 7.35, 10.507], [2.629, 0.649, 5.552], [8.187, 9.364, 10.145], [7.744, 2.643, 12.666], [6.734, 9.429, 7.934], [9.28, 9.691, 7.749], [1.032, 0.646, 7.62], [7.789, 4.024, 9.31], [1.222, 3.292, 11.776], [1.239, 8.004, 11.294], [10.432, 10.447, 5.451], [4.257, 4.004, 6.364], [6.818, 8.918, 14.923], [5.925, 4.547, 15.912], [1.775, 9.582, 11.24], [8.023, 7.282, 17.401], [0.467, 5.274, 8.762], [3.217, 2.309, 13.912], [7.819, 8.052, 12.442], [0.746, 10.344, 12.177], [6.55, 6.152, 6.247], [5.567, 9.839, 23.737], [8.033, 8.419, 22.394], [3.017, 9.962, 23.85], [9.042, 7.545, 14.559], [10.096, 2.215, 15.93], [0.289, 1.168, 21.822], [0.769, 8.191, 19.464], [0.04, 9.99, 23.893], [9.868, 1.416, 23.54], [1.934, 3.205, 16.818], [0.347, 8.217, 21.826], [4.225, 7.469, 15.992], [9.636, 4.753, 23.407], [1.646, 5.907, 17.165], [6.736, 6.327, 14.331], [7.443, 6.789, 20.48], [3.913, 4.479, 18.263], [0.165, 4.913, 21.689], [3.128, 6.62, 23.778], [8.057, 4.568, 22.223], [2.673, 1.099, 19.499], [0.632, 3.079, 23.687], [8.501, 6.445, 23.868], [6.788, 10.024, 22.167], [6.974, 3.874, 13.402], [3.479, 3.845, 14.396], [5.486, 4.923, 21.687], [2.266, 7.857, 16.56], [5.596, 1.363, 21.931], [4.446, 8.367, 19.662], [4.272, 8.302, 23.288], [1.962, 3.075, 22.161], [6.137, 0.707, 18.754], [2.784, 8.329, 21.874], [1.673, 10.025, 22.244], [9.181, 2.84, 20.465], [4.324, 1.116, 23.541], [9.403, 1.104, 19.571], [5.04, 6.47, 19.182], [9.694, 8.094, 23.445], [0.441, 6.505, 23.749], [5.389, 8.414, 21.542], [2.862, 4.867, 21.933], [2.18, 3.009, 20.069], [5.849, 1.806, 24.549], [5.446, 4.472, 19.671], [0.629, 1.127, 18.444], [8.719, 3.025, 24.249], [6.998, 6.394, 22.35], [9.043, 4.802, 19.994], [8.107, 0.935, 22.819], [10.416, 4.374, 18.567], [4.391, 5.003, 23.442], [9.239, 8.614, 16.33], [8.017, 1.482, 13.752], [7.981, 1.699, 18.325], [3.193, 1.189, 17.604], [3.548, 3.08, 23.612], [7.356, 10.282, 20.178], [2.771, 8.261, 18.53], [4.392, 10.462, 19.712], [5.62, 6.832, 23.725], [2.802, 1.211, 22.02], [1.755, 6.529, 22.18], [1.969, 4.804, 18.79], [1.725, 9.979, 20.219], [6.08, 4.358, 24.229], [7.266, 4.619, 19.017], [1.4, 1.249, 16.517], [5.955, 8.783, 18.422], [8.086, 8.279, 19.246], [6.909, 2.872, 23.309], [8.154, 1.125, 16.153], [4.32, 2.948, 16.694], [0.268, 7.179, 13.162], [5.896, 0.837, 16.745], [4.723, 9.899, 15.492], [1.785, 6.397, 20.065], [10.309, 1.149, 13.591], [2.476, 9.797, 15.942], [9.702, 6.898, 19.499], [0.007, 4.336, 16.392], [1.704, 7.03, 14.724], [5.959, 6.636, 17.155], [1.744, 1.766, 14.41], [8.288, 9.851, 17.481], [9.848, 10.236, 15.24], [9.681, 9.482, 19.729], [5.293, 2.496, 19.069], [8.562, 4.611, 15.44], [0.389, 8.381, 17.395], [3.597, 6.072, 14.051]]}, "structure_after_r2SCAN": {"cell_angstrom": [10.5, 10.5, 30.0], "elements": "Si Si O O Si O Si O Si Si O O O O O O Si O O Si O O Si O O O O O Si O O O O Si O O Si Si O O Si O Si Si O O Si Si O O O O O O Si O O O O O O O Si O O Si O Si Si O O Si O O O O O O Hf O Hf O O O Hf O O O O O O O Hf O O Hf O O O Hf O Hf Hf Hf Hf O Hf O Hf Hf O Hf O O O O O Hf O O Hf Hf O O Hf Hf O O O O O O O O O Hf Hf O O O Hf O Hf Hf Dy Dy Gd O Dy O Dy O O Dy O Dy O O O O O O O Gd", "tags": "01010000111000011101111001001111111001100001110001010110001110011110111022211112211121111122122211112122122121122121211221212111121112221121111211111111111111111111", "positions_angstrom": [[4.026, 0.804, 6.42], [7.309, 4.638, 14.708], [7.85, 9.579, 5.574], [7.755, 6.699, 10.148], [6.425, 9.243, 6.332], [7.815, 1.216, 8.788], [9.622, 6.257, 6.25], [5.628, 2.714, 9.068], [4.521, 8.266, 11.453], [2.627, 2.711, 11.034], [2.352, 5.848, 12.094], [0.784, 2.546, 5.73], [5.471, 4.987, 5.781], [0.204, 5.222, 5.549], [9.85, 6.064, 7.868], [5.914, 8.68, 10.754], [7.152, 2.496, 9.588], [1.844, 9.808, 9.622], [6.724, 6.075, 7.842], [7.073, 5.491, 9.304], [10.323, 4.454, 10.001], [3.497, 3.911, 10.408], [10.397, 4.039, 11.566], [9.876, 7.841, 5.903], [8.093, 5.905, 5.74], [4.525, 1.244, 14.559], [2.8, 4.302, 5.669], [1.184, 4.244, 7.742], [7.433, 8.15, 10.837], [7.093, 2.177, 11.187], [1.629, 6.19, 9.38], [2.209, 1.839, 9.748], [9.374, 2.838, 12.039], [4.7, 4.03, 9.355], [5.649, 5.163, 10.011], [3.598, 0.368, 7.954], [8.024, 10.09, 8.698], [2.348, 6.679, 10.728], [4.781, 7.553, 12.852], [4.524, 2.376, 6.264], [1.084, 0.961, 6.033], [5.212, 10.276, 5.948], [9.383, 9.387, 6.144], [7.611, 7.66, 13.96], [10.118, 5.255, 12.532], [3.497, 1.959, 12.155], [1.238, 4.073, 6.13], [2.177, 0.593, 8.743], [4.113, 4.438, 7.921], [3.471, 9.516, 11.664], [6.049, 7.687, 5.934], [3.777, 7.301, 10.351], [2.629, 0.649, 5.552], [8.274, 9.349, 10.121], [7.831, 2.536, 12.596], [6.734, 9.429, 7.934], [9.28, 9.691, 7.749], [1.032, 0.646, 7.62], [7.812, 3.998, 9.282], [1.286, 3.205, 11.793], [1.367, 7.955, 11.214], [10.432, 10.447, 5.451], [4.257, 4.004, 6.364], [6.907, 8.78, 14.876], [6.138, 4.416, 15.834], [1.903, 9.52, 11.199], [8.297, 7.183, 17.213], [0.467, 5.274, 8.762], [3.439, 2.15, 13.782], [7.886, 7.991, 12.383], [0.891, 10.296, 12.128], [6.55, 6.152, 6.247], [5.926, 9.628, 23.481], [8.391, 8.208, 22.138], [3.376, 9.751, 23.594], [9.168, 7.452, 14.461], [10.35, 2.062, 15.754], [0.673, 0.966, 21.592], [1.061, 7.976, 19.282], [0.399, 9.779, 23.637], [10.227, 1.205, 23.284], [2.191, 3.036, 16.731], [0.713, 7.997, 21.583], [4.409, 7.352, 15.799], [9.994, 4.542, 23.152], [1.887, 5.742, 16.969], [6.908, 6.209, 14.281], [7.749, 6.579, 20.238], [4.185, 4.372, 18.069], [0.51, 4.705, 21.438], [3.487, 6.409, 23.522], [8.415, 4.357, 21.968], [2.949, 0.896, 19.284], [0.991, 2.868, 23.431], [8.86, 6.234, 23.612], [7.147, 9.813, 21.911], [7.087, 3.788, 13.31], [3.701, 3.681, 14.262], [5.841, 4.732, 21.435], [2.48, 7.693, 16.391], [5.955, 1.152, 21.676], [4.725, 8.211, 19.453], [4.63, 8.091, 23.033], [2.32, 2.864, 21.905], [6.402, 0.597, 18.606], [3.143, 8.118, 21.618], [2.032, 9.814, 21.988], [9.515, 2.599, 20.254], [4.682, 0.905, 23.285], [9.648, 0.869, 19.344], [5.381, 6.346, 18.954], [10.052, 7.884, 23.189], [0.8, 6.294, 23.493], [5.735, 8.241, 21.288], [3.221, 4.656, 21.678], [2.472, 2.803, 19.83], [6.208, 1.595, 24.293], [5.764, 4.356, 19.43], [0.891, 0.906, 18.249], [9.078, 2.814, 23.993], [7.356, 6.183, 22.095], [9.357, 4.562, 19.799], [8.466, 0.724, 22.563], [10.677, 4.188, 18.346], [4.75, 4.792, 23.187], [9.512, 8.515, 16.186], [8.152, 1.389, 13.677], [8.224, 1.565, 18.156], [3.473, 0.973, 17.381], [3.906, 2.869, 23.356], [7.673, 10.107, 19.942], [3.06, 8.07, 18.322], [4.675, 10.298, 19.503], [5.979, 6.621, 23.469], [3.16, 1.0, 21.764], [2.114, 6.318, 21.924], [2.244, 4.586, 18.551], [2.052, 9.764, 19.987], [6.438, 4.147, 23.973], [7.598, 4.383, 18.843], [1.652, 1.083, 16.362], [6.184, 8.67, 18.169], [8.404, 8.086, 19.064], [7.268, 2.662, 23.054], [8.375, 1.0, 16.012], [4.582, 2.81, 16.564], [0.408, 7.122, 13.08], [6.146, 0.778, 16.618], [4.893, 9.826, 15.509], [2.104, 6.186, 19.83], [10.478, 1.127, 13.5], [2.631, 9.643, 15.789], [9.996, 6.71, 19.283], [0.251, 4.188, 16.206], [1.887, 6.894, 14.584], [6.2, 6.613, 16.912], [1.975, 1.616, 14.298], [8.612, 9.749, 17.366], [10.005, 10.098, 15.024], [9.994, 9.272, 19.571], [5.527, 2.377, 18.859], [8.77, 4.441, 15.3], [0.64, 8.224, 17.233], [3.795, 5.921, 13.91]]}, "notes_on_the_results": {"known_limit": "Where our DFT code holds a lanthanide's 4f shell in the core, it uses pslibrary's PAW files with an added f projector. That projector was set by agreement with VASP, so a repeat in VASP isn't wholly independent. "}, "run_times": ["melt and quench of 2 cells with the learned potential PET-MAD, 64 runs (164 atoms): 3,601 to 6,739 s each on 4 vCPUs (AMD EPYC).", "r²SCAN relaxation in VASP, 128 runs (164 atoms): 1,107 to 6,938 s each on 16 vCPUs (AMD EPYC, Intel Xeon).", "HSE06 single point in VASP, 4 runs (164 atoms): 1,391 to 2,169 s each on 16 vCPUs (AMD EPYC, Intel Xeon)."]}